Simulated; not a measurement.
{"series": "Guests put into the same voids of amorphous TaB₂, in which only the guest changes", "guest": "Re", "host": "amorphous TaB₂", "what": "One extra Re atom, put in turn into each cell's roomiest void and the roomiest that lies 4.5 Å or more from that, and the lowest way that was found out of the place in which it comes to rest. That can be the site of a host atom, which it has pushed away. These are single hops, often uphill or with neighbours moving too, and not a path across the film.", "method": "Plane-wave PAW DFT in our DFT code, in neutral cells at the host's own lattice, with a Gaussian smearing of 0.1 eV and no vibrational terms. r²SCAN relaxed the atoms to about 0.025 eV/Å, and ran climbing-image elastic bands to 0.06, at the one k-point (¼, ¼, ¼) and without the program's default test that a top has only one unstable direction. Its energies are single points with a search for lower electronic states, on a shifted 2×2×2 mesh, with a smooth cutoff centred on 510 eV, and are extrapolated to no smearing. PBEsol and RPBE have the same structures, scaled to the host's volume in that functional, with no relaxation or search of their own, so a very low barrier can come out negative. They start from r²SCAN's state, or for a foreign guest from V to Ni afresh, with a moment on it.", "search": "The learned potential PET-MAD-S 1.6 let the guest fall, up to six times, to any lower state that it found within 2 Å or behind a barrier under 0.3 eV. It then pulled it in up to 16 directions until it rested in a well 2 Å or more away, and relaxed up to six of those paths. r²SCAN ran up to four of the lowest. From r²SCAN's start, another learned potential then made bands to up to 32 points around the guest, and r²SCAN ran up to three of the lowest. Where r²SCAN met a lower start, both searches proposed again from there, for up to six rounds in all. r²SCAN's lowest band from the last start that moves the guest 1.8 Å or more is given, with any that ends in a well preferred. In 4 of the voids a like guest's result pointed to a much lower path or site, so its path, or its whole structure with this guest in its place, was tried too, with more rounds from any lower start. ", "definitions": "The solution energy is the cell's with the guest, less the host's and that of an atom of the guest's element. Where the host relaxed to a lower state once the guest was taken out, that state is the reference (host_settled_by_eV). The barrier is the path's top over its start, and the top over the element is the sum of those two. Any settling of the glass along the path counts in its top and end. An element's reference is its crystal, relaxed in each functional: hexagonal close-packed Re. A rate is (kT/h) exp(−barrier/kT), with that prefactor assumed, for a guest that is already at the start. It ignores the hop back, and so is no rate of diffusion. Neighbours lie within 0.45 Å of the sum of the two covalent radii. Charges and volumes are Bader's, and are null where the program warned of unstable basins at or beside the guest, and for Be, whose charges proved erratic. Moments are Hirshfeld's, and in a host that is otherwise no magnet a small one on the cell alone may be an artefact. atoms_near lists those within 3.6 Å of the guest, by their x, y and z from it in Å. band is at the one k-point, and gives each image's distance of the guest from its start in Å, and its energy in eV. Of the other bands, an unfinished one was usually stopped as too high, so its top is no saddle, and one to no well ends under 0.05 eV below its top. band's_warnings are the program's own codes. estimated_change_at_a_relaxed_volume_eV comes from the pressures and the bulk modulus, and isn't included in any value.", "lab_check": "This missed its check. It rests on three loose measurements of Cu's activation energy, with a mark of 25% on average. The last probably includes the energy of solution, and our mean top over the element is 58% under it. We found no value that we could use for amorphous Ta–N, Ta–Si–N, Ti–Si–N, W–N or a carbide. In 32 scored cases in metallic glasses the same barrier was on average 53% off, and too low in all. So these single hops' barriers and rates shouldn't be taken for those of long-range diffusion. No solution energy was checked.", "known_errors": "Sites differ, so in nitrides and carbides a case's mean solution energy has a standard error of about 0.24 eV (34% of its typical size), and its mean barrier one of 0.23 eV (18%). In other hosts those are 0.16 eV (26%) and 0.18 eV (16%). A missed path leaves a barrier too high, and a missed site leaves a solution energy too high and usually its barrier too low. A settling of the glass that no run exposed counts as binding, and leaves a solution energy too low. The later rounds of the search lowered the first round's top by over 0.1 eV in 161 of 791 voids. In 5% of hops the motion across the top is chiefly the host's, so the barrier of the guest's own step may differ. In 15 cases, a search twice as hard from another seed moved 90 solution energies by a mean of 0.24 eV (31% of their mean size): 22 down and 14 up by over 0.1 eV, and at worst by 2.0. It moved 88 barriers by a mean of 0.29 eV (22% of their mean size): 22 down and 24 up by over 0.1 eV, and at worst by 2.5. It moved those 15 cases' mean barriers by a mean of 0.16 eV (12% of their mean size). Going from the one k-point to the mesh moved 1309 barriers of voids and vacancies by a mean of 0.05 eV (5% of their mean size), and a 3×3×3 mesh then moved 16 voids' barriers by a mean of 0.02 eV (1% of their mean size). VASP's r²SCAN, on the same structures, differed from 23 barriers by a mean of 0.005 eV (0.5% of their mean size). The test of a top's order left 13 voids' barriers unchanged, 12 of them in metallic glasses. Three more, in trial cells of nitrides, gave no comparison, as the repeat found a lower start. No larger cell was tried.", "the_host": {"cells": "3 periodic cells with no surface, chosen from four or five for a low energy and no strong Bragg peak, though so small a cell can be partly ordered or demixed. Learned potentials quenched them from the melt (NEP89, under 1 GPa, at about 40 K/ps). The learned PET-MAD-S 1.6 annealed each briefly and kept whichever of 520 or more local disturbances, swaps of unlike atoms among them, lowered it, and r²SCAN relaxed it to about zero stress. Such a glass can still settle further, and a deposited film can be more porous, less pure or crystalline.", "atoms_in_a_cell": {"B": 80, "Ta": 40}, "in_r²SCAN_without_spin": {"density_g_cm3": 11.28, "one_cell's_rough_bulk_modulus_GPa": 250, "states_at_the_Fermi_level_per_eV_and_atom": 0.24, "mean_Bader_charges_e": {"B": -0.72, "Ta": 1.44}}}, "over_the_voids": {"solution_energy_eV": {"count": 6, "mean": {"r²SCAN": 0.21, "PBEsol": 0.02, "RPBE": 0.18}, "r²SCAN's_range": [-0.48, 1.0], "r²SCAN's_standard_error": 0.21, "methods'_agreement_beyond_0.05_eV": {"on_each_member's_sign": {"agree": 4, "disagree": 2}, "on_each_pair's_order": {"agree": 12, "disagree": 0, "too_close_to_tell": 3}}}, "barrier_eV": {"count": 6, "mean": {"r²SCAN": 2.64, "PBEsol": 2.63, "RPBE": 2.5}, "r²SCAN's_range": [3.2], "r²SCAN's_standard_error": 0.18, "methods'_agreement_beyond_0.05_eV": {"on_each_member's_sign": {"agree": 6, "disagree": 0}, "on_each_pair's_order": {"agree": 13, "disagree": 2}}}, "top_over_the_element_eV": {"count": 6, "mean": {"r²SCAN": 2.85, "PBEsol": 2.65, "RPBE": 2.68}, "r²SCAN's_range": [2.47, 3.08], "r²SCAN's_standard_error": 0.1, "methods'_agreement_beyond_0.05_eV": {"on_each_member's_sign": {"agree": 6, "disagree": 0}, "on_each_pair's_order": {"agree": 9, "disagree": 2, "too_close_to_tell": 4}}}}, "voids": [{"cell": 1, "solution_energy_eV": {"r²SCAN": 0.26, "PBEsol": -0.06, "RPBE": 0.19}, "barrier_eV": {"r²SCAN": 2.65, "PBEsol": 2.68, "RPBE": 2.56}, "top_over_the_element_eV": {"r²SCAN": 2.91, "PBEsol": 2.62, "RPBE": 2.75}, "end_over_start_eV": {"r²SCAN": 2.24, "PBEsol": 2.31, "RPBE": 2.18}, "log10_of_the_hop's_rate_per_s": {"100 °C": {"r²SCAN": -22.9, "PBEsol": -23.3, "RPBE": -21.6, "spread": 1.7}, "400 °C": {"r²SCAN": -6.7, "PBEsol": -6.9, "RPBE": -6.0, "spread": 0.9}}, "in_r²SCAN": {"start's_distance_from_the_void_Å": 0.6, "at_the_start": {"neighbours": {"B": {"count": 9, "shortest_Å": 2.15, "mean_Å": 2.28}, "Ta": {"count": 7, "shortest_Å": 2.64, "mean_Å": 3.06}}, "charge_e": 0.26, "volume_Å³": 13.8, "moment_μB": 0.0, "atoms_near": "B -0.99 -0.05 1.91; B 2.17 -0.28 0.04; B -2.11 0.20 0.58; B 1.56 0.82 1.31; B -1.24 1.58 1.20; B 0.45 2.08 0.99; B 1.46 -1.84 0.12; B -1.94 -1.25 -0.59; B 0.05 1.12 -2.12; Ta 1.22 -1.06 -2.09; Ta 1.93 1.87 -0.86; Ta 0.91 -1.40 2.34; Ta -2.39 0.58 -1.91; Ta -0.85 2.92 -0.92; Ta -0.42 -3.21 -0.36; B -0.47 -0.07 -3.25; B -3.48 -0.42 -0.16; Ta -2.32 -1.98 1.73"}, "host_atoms_displaced_over_1_Å_at_the_start": {}, "rise_in_the_cell's_pressure_on_insertion_GPa": 1.98, "estimated_change_at_a_relaxed_volume_eV": {"solution_energy": -0.05, "barrier": -0.06}, "at_the_top": {"neighbours": {"B": {"count": 5, "shortest_Å": 2.01, "mean_Å": 2.33}, "Ta": {"count": 7, "shortest_Å": 2.54, "mean_Å": 2.86}}, "charge_e": -0.51, "volume_Å³": 16.5, "moment_μB": 0.0}, "moving_most_across_the_top": "B, 2.0 Å from the guest", "at_the_end": {"neighbours": {"B": {"count": 6, "shortest_Å": 2.23, "mean_Å": 2.34}, "Ta": {"count": 7, "shortest_Å": 2.58, "mean_Å": 2.97}}, "charge_e": -0.2, "volume_Å³": 16.9, "moment_μB": 0.0}, "jump_Å": 2.34, "neighbours_left_behind": 9, "other_atoms_that_moved_over_1_Å": ["B 2.3", "B 2.1", "B 1.5", "B 1.4"], "band": [[0.0, 0.0], [0.1, 0.59], [1.0, 2.66], [1.2, 1.79], [0.8, 1.13], [1.2, 1.75], [1.5, 2.81], [1.5, 2.16], [1.8, 1.91], [1.9, 2.27], [2.3, 2.14]], "band's_warnings": ["neb_end_point"], "other_bands'_tops_eV": ["3.21", "3.62", "3.83 (unfinished)", "4.10 (unfinished)", "4.74 (unfinished)"], "moved_with_spin": false, "rise_in_the_cell's_pressure_from_start_to_top_GPa": 0.89}}, {"cell": 1, "solution_energy_eV": {"r²SCAN": 0.12, "PBEsol": -0.3, "RPBE": 0.09}, "barrier_eV": {"r²SCAN": 2.35, "PBEsol": 2.53, "RPBE": 2.27}, "top_over_the_element_eV": {"r²SCAN": 2.47, "PBEsol": 2.23, "RPBE": 2.37}, "end_over_start_eV": {"r²SCAN": 1.34, "PBEsol": 1.63, "RPBE": 1.34}, "log10_of_the_hop's_rate_per_s": {"100 °C": {"r²SCAN": -18.8, "PBEsol": -21.3, "RPBE": -17.8, "spread": 3.5}, "400 °C": {"r²SCAN": -4.4, "PBEsol": -5.8, "RPBE": -3.9, "spread": 1.9}}, "in_r²SCAN": {"start's_distance_from_the_void_Å": 0.7, "at_the_start": {"neighbours": {"B": {"count": 9, "shortest_Å": 2.1, "mean_Å": 2.26}, "Ta": {"count": 6, "shortest_Å": 2.79, "mean_Å": 2.95}}, "charge_e": 0.19, "volume_Å³": 13.6, "moment_μB": 0.0}, "host_atoms_displaced_over_1_Å_at_the_start": {}, "rise_in_the_cell's_pressure_on_insertion_GPa": 1.35, "estimated_change_at_a_relaxed_volume_eV": {"solution_energy": -0.02, "barrier": -0.11}, "at_the_top": {"neighbours": {"B": {"count": 7, "shortest_Å": 2.07, "mean_Å": 2.34}, "Ta": {"count": 5, "shortest_Å": 2.56, "mean_Å": 2.69}}, "charge_e": -0.24, "volume_Å³": 15.1, "moment_μB": 0.0}, "moving_most_across_the_top": "B, 2.1 Å from the guest", "at_the_end": {"neighbours": {"B": {"count": 8, "shortest_Å": 2.08, "mean_Å": 2.32}, "Ta": {"count": 5, "shortest_Å": 2.64, "mean_Å": 2.78}}, "charge_e": 0.08, "volume_Å³": 14.7, "moment_μB": 0.0}, "jump_Å": 2.53, "neighbours_left_behind": 8, "other_atoms_that_moved_over_1_Å": ["B 2.0", "B 1.9", "B 1.5", "B 1.1", "B 1.0"], "band": [[0.0, 0.0], [0.1, 0.88], [0.1, 0.74], [0.3, 1.17], [1.3, 1.45], [1.6, 1.46], [1.6, 2.11], [1.9, 2.01], [2.3, 2.37], [2.3, 2.04], [2.5, 1.42]], "other_bands'_tops_eV": ["2.53", "3.32 (unfinished)", "3.68 (unfinished)", "4.07 (unfinished)"], "moved_with_spin": false, "rise_in_the_cell's_pressure_from_start_to_top_GPa": 1.7}}, {"cell": 2, "doubts": ["Some of these results are doubtful; see the notes after them."], "solution_energy_eV": {"r²SCAN": 1.0, "PBEsol": 0.81, "RPBE": 0.91}, "end_over_start_eV": {"PBEsol": 1.38, "RPBE": 1.03}, "log10_of_the_hop's_rate_per_s": {"100 °C": {"r²SCAN": -14.7, "PBEsol": -17.6, "RPBE": -14.6, "spread": 3.0}, "400 °C": {"r²SCAN": -2.1, "PBEsol": -3.8, "RPBE": -2.1, "spread": 1.7}}, "host_settled_by_eV": {"r²SCAN": 0.4}, "in_r²SCAN": {"start's_distance_from_the_void_Å": 0.3, "at_the_start": {"neighbours": {"B": {"count": 7, "shortest_Å": 2.1, "mean_Å": 2.22}, "Ta": {"count": 6, "shortest_Å": 2.66, "mean_Å": 2.87}}, "charge_e": -0.31, "volume_Å³": 14.5, "moment_μB": 0.0, "atoms_near": "B -1.63 0.04 1.33; B 1.07 -1.71 0.77; B 0.62 1.47 -1.49; B -2.14 -0.40 -0.51; B 1.61 1.55 0.14; B 1.93 -0.04 1.16; B -0.77 -1.59 1.60; Ta -1.73 1.97 -0.45; Ta 2.13 -0.85 -1.36; Ta 0.10 1.70 2.11; Ta -0.64 -2.57 -0.67; Ta -0.82 0.11 -2.85; B 0.63 2.98 -0.57; B -2.21 1.65 1.80; B -3.18 0.57 0.79; B 1.72 -2.99 -0.24; Ta 1.06 -1.01 3.19; B 0.15 -2.00 -2.93; B -2.66 -1.01 -2.19"}, "host_atoms_displaced_over_1_Å_at_the_start": {"B": 2}, "rise_in_the_cell's_pressure_on_insertion_GPa": 2.94, "estimated_change_at_a_relaxed_volume_eV": {"solution_energy": -0.19, "barrier": -0.17}, "at_the_top": {"neighbours": {"B": {"count": 5, "shortest_Å": 2.0, "mean_Å": 2.2}, "Ta": {"count": 6, "shortest_Å": 2.58, "mean_Å": 2.82}}, "charge_e": -0.27, "volume_Å³": 15.3, "moment_μB": 0.0, "atoms_near": "B -0.97 1.73 -0.24; B 0.04 -1.27 1.69; B 1.96 -0.25 -0.80; B -1.02 0.99 -1.89; B -0.58 -2.30 0.41; Ta 0.26 -1.15 -2.30; Ta 1.87 0.32 1.83; Ta -2.64 -0.15 -0.22; Ta -1.43 0.94 2.24; B -1.58 -2.14 -1.02; B 2.52 1.40 -0.23; Ta 1.67 -2.44 0.25; Ta 0.77 3.05 0.70; B -2.56 2.14 -0.49; B -0.20 -3.25 -0.98; B 1.45 -1.99 2.44; B 2.61 -1.56 -1.75; B -1.52 3.24 0.37"}, "moving_most_across_the_top": "B, 2.4 Å from the guest", "at_the_end": {"neighbours": {"B": {"count": 6, "shortest_Å": 2.03, "mean_Å": 2.21}, "Ta": {"count": 6, "shortest_Å": 2.55, "mean_Å": 2.8}}, "charge_e": -0.15, "volume_Å³": 14.8, "moment_μB": 0.0}, "jump_Å": 2.63, "neighbours_left_behind": 7, "other_atoms_that_moved_over_1_Å": ["B 2.6"], "band": [[0.0, 0.0], [0.2, 0.17], [0.4, 0.29], [1.0, 1.02], [1.5, 1.24], [1.8, 1.15], [1.8, 1.28], [2.1, 2.02], [2.5, 1.51], [2.6, 1.36], [2.6, 0.93]], "other_bands'_tops_eV": ["2.93", "3.04 (unfinished)", "3.98 (unfinished)", "4.23 (unfinished)", "7.30 (unfinished)"], "moved_with_spin": false, "rise_in_the_cell's_pressure_from_start_to_top_GPa": 1.32}, "notes_on_the_results": {"doubts": ["The host settled by 0.4 eV around this guest, so its cell is no longer quite the one that other guests met."]}}, {"cell": 2, "took_the_site_of_a_host_atom": "B", "solution_energy_eV": {"r²SCAN": -0.48, "PBEsol": -0.32, "RPBE": -0.41}, "barrier_eV": {"r²SCAN": 3.11, "PBEsol": 2.98, "RPBE": 2.88}, "top_over_the_element_eV": {"r²SCAN": 2.64, "PBEsol": 2.66, "RPBE": 2.47}, "end_over_start_eV": {"r²SCAN": 2.23, "PBEsol": 2.25, "RPBE": 2.11}, "log10_of_the_hop's_rate_per_s": {"100 °C": {"r²SCAN": -29.2, "PBEsol": -27.3, "RPBE": -26.0, "spread": 3.2}, "400 °C": {"r²SCAN": -10.2, "PBEsol": -9.2, "RPBE": -8.4, "spread": 1.8}}, "in_r²SCAN": {"start's_distance_from_the_void_Å": 2.0, "at_the_start": {"neighbours": {"B": {"count": 6, "shortest_Å": 2.16, "mean_Å": 2.36}, "Ta": {"count": 7, "shortest_Å": 2.53, "mean_Å": 2.83}}, "charge_e": -0.23, "volume_Å³": 15.6, "moment_μB": 0.0}, "host_atoms_displaced_over_1_Å_at_the_start": {"B": 9}, "rise_in_the_cell's_pressure_on_insertion_GPa": 3.77, "estimated_change_at_a_relaxed_volume_eV": {"solution_energy": -0.22, "barrier": -0.09}, "at_the_top": {"neighbours": {"B": {"count": 6, "shortest_Å": 2.12, "mean_Å": 2.28}, "Ta": {"count": 8, "shortest_Å": 2.57, "mean_Å": 3.1}}, "charge_e": -0.06, "volume_Å³": 16.1, "moment_μB": 0.0, "atoms_near": "B -1.42 -1.27 -0.93; B 0.47 -1.35 1.64; B -2.19 0.05 -0.04; B 0.40 2.07 -0.70; B 0.05 -1.17 -2.13; B -1.74 -0.25 1.83; Ta 1.96 -1.50 -0.71; Ta -1.53 2.02 1.06; Ta -1.47 1.52 -1.89; Ta 2.48 -0.31 1.83; Ta -0.22 -3.13 -0.61; Ta 2.44 1.41 -1.70; B 1.62 -2.63 1.29; B -0.93 -1.78 2.69; B 1.32 1.73 2.59; B -0.26 -2.96 1.71; Ta -0.17 0.25 3.43; B 3.53 -0.12 -0.23; B 0.29 2.69 -2.33"}, "moving_most_across_the_top": "Ta, 2.8 Å from the guest", "at_the_end": {"neighbours": {"B": {"count": 6, "shortest_Å": 2.16, "mean_Å": 2.31}, "Ta": {"count": 7, "shortest_Å": 2.57, "mean_Å": 3.02}}, "charge_e": -0.22, "volume_Å³": 16.9, "moment_μB": 0.0}, "jump_Å": 2.57, "neighbours_left_behind": 6, "other_atoms_that_moved_over_1_Å": ["Ta 2.1"], "band": [[0.0, 0.0], [0.4, 2.07], [1.0, 3.33], [1.1, 3.03], [1.1, 2.74], [1.1, 2.74], [1.5, 2.85], [1.6, 2.84], [2.1, 2.6], [2.5, 2.74], [2.6, 2.21]], "other_bands'_tops_eV": ["3.51", "4.56 (unfinished)", "4.86 (unfinished)"], "moved_with_spin": false, "rise_in_the_cell's_pressure_from_start_to_top_GPa": 0.74}}, {"cell": 3, "took_the_site_of_a_host_atom": "Ta", "solution_energy_eV": {"r²SCAN": 0.47, "PBEsol": 0.27, "RPBE": 0.44}, "barrier_eV": {"r²SCAN": 2.46, "PBEsol": 2.46, "RPBE": 2.34}, "top_over_the_element_eV": {"r²SCAN": 2.93, "PBEsol": 2.73, "RPBE": 2.78}, "end_over_start_eV": {"r²SCAN": 1.63, "PBEsol": 1.53, "RPBE": 1.51}, "log10_of_the_hop's_rate_per_s": {"100 °C": {"r²SCAN": -20.4, "PBEsol": -20.4, "RPBE": -18.7, "spread": 1.7}, "400 °C": {"r²SCAN": -5.3, "PBEsol": -5.3, "RPBE": -4.4, "spread": 0.9}}, "in_r²SCAN": {"start's_distance_from_the_void_Å": 2.5, "at_the_start": {"neighbours": {"B": {"count": 8, "shortest_Å": 2.14, "mean_Å": 2.39}, "Ta": {"count": 7, "shortest_Å": 2.81, "mean_Å": 3.09}}, "charge_e": 0.28, "volume_Å³": 16.2, "moment_μB": 0.0, "atoms_near": "B -0.94 -1.67 0.94; B 0.29 2.06 0.83; B -0.65 0.54 -2.19; B 2.10 -0.83 -0.61; B -1.20 -1.91 -0.80; B -1.20 -0.51 2.11; B 2.08 -1.01 1.16; B 1.34 2.21 -0.49; Ta 1.09 0.76 2.48; Ta 1.07 -2.77 -0.17; Ta -1.75 1.63 1.83; Ta -0.91 2.72 -0.91; Ta 1.78 0.96 -2.23; Ta 3.15 0.93 0.35; B 1.98 -1.41 -2.25; B -0.46 -2.41 -2.28; B -1.33 -3.19 0.53; Ta 0.58 -1.80 2.96"}, "host_atoms_displaced_over_1_Å_at_the_start": {"B": 1, "Ta": 1}, "rise_in_the_cell's_pressure_on_insertion_GPa": 2.25, "estimated_change_at_a_relaxed_volume_eV": {"solution_energy": -0.07, "barrier": -0.08}, "at_the_top": {"neighbours": {"B": {"count": 6, "shortest_Å": 2.17, "mean_Å": 2.37}, "Ta": {"count": 4, "shortest_Å": 2.53, "mean_Å": 2.85}}, "charge_e": 0.14, "volume_Å³": 16.4, "moment_μB": 0.0, "atoms_near": "B 1.00 -1.65 0.98; B 0.63 -2.10 -0.65; B 0.87 0.45 -2.09; B 0.56 -0.56 2.18; B -2.33 -0.78 0.27; Ta -1.65 -0.19 -1.91; Ta 0.04 1.65 2.00; B -1.56 2.19 0.20; B -1.19 -0.32 2.63; Ta 0.77 2.69 -0.82; B 2.09 1.89 0.88; B -0.37 1.61 -2.56; B -1.63 2.22 -1.55; B -0.39 -2.55 -2.05; Ta -1.65 -2.91 -0.20; B 0.49 -3.24 0.70; B -2.39 -1.45 1.86; B 1.42 -2.42 -2.12"}, "moving_most_across_the_top": "the guest", "at_the_end": {"neighbours": {"B": {"count": 7, "shortest_Å": 2.08, "mean_Å": 2.24}, "Ta": {"count": 6, "shortest_Å": 2.62, "mean_Å": 2.99}}, "charge_e": 0.0, "volume_Å³": 15.8, "moment_μB": 0.0}, "jump_Å": 2.49, "neighbours_left_behind": 10, "other_atoms_that_moved_over_1_Å": [], "band": [[0.0, 0.0], [0.2, 0.14], [0.5, 0.69], [1.1, 2.24], [1.5, 2.39], [1.8, 2.42], [2.2, 2.25], [2.5, 1.78], [2.5, 1.73], [2.5, 1.79]], "band's_warnings": ["neb_end_point"], "other_bands'_tops_eV": ["2.42", "2.43", "4.37 (unfinished)", "5.35 (unfinished)"], "moved_with_spin": false, "rise_in_the_cell's_pressure_from_start_to_top_GPa": 0.98}}, {"cell": 3, "took_the_site_of_a_host_atom": "B", "doubts": ["Some of these results are doubtful; see the notes after them."], "solution_energy_eV": {"r²SCAN": -0.12, "PBEsol": -0.27, "RPBE": -0.17}, "barrier_eV": {"r²SCAN": 3.2, "PBEsol": 2.86, "RPBE": 2.94}, "top_over_the_element_eV": {"r²SCAN": 3.08, "PBEsol": 2.59, "RPBE": 2.77}, "end_over_start_eV": {"r²SCAN": 3.13, "PBEsol": 2.8, "RPBE": 2.88}, "log10_of_the_hop's_rate_per_s": {"100 °C": {"r²SCAN": -30.3, "PBEsol": -25.7, "RPBE": -26.8, "spread": 4.6}, "400 °C": {"r²SCAN": -10.8, "PBEsol": -8.3, "RPBE": -8.9, "spread": 2.5}}, "host_settled_by_eV": {"r²SCAN": 0.66}, "in_r²SCAN": {"start's_distance_from_the_void_Å": 2.0, "at_the_start": {"neighbours": {"B": {"count": 6, "shortest_Å": 2.1, "mean_Å": 2.28}, "Ta": {"count": 9, "shortest_Å": 2.64, "mean_Å": 3.04}}, "charge_e": -0.09, "volume_Å³": 15.6, "moment_μB": 0.0, "atoms_near": "B 1.61 1.34 -0.16; B -1.56 -1.08 1.01; B -0.53 1.04 -1.89; B 2.10 -0.16 -0.95; B -1.27 -0.44 -1.96; B -0.56 -2.36 0.59; Ta 1.09 -2.20 -0.97; Ta -2.52 0.84 -0.42; Ta 2.57 -0.11 1.32; Ta 0.32 -1.50 2.50; Ta 0.46 2.17 1.96; Ta -0.05 3.00 -0.78; B -1.61 2.56 0.97; Ta -2.23 -2.31 -1.00; Ta -2.10 0.61 2.57; Ta 1.81 1.53 -2.43; B 1.29 0.48 3.18; B -3.24 -1.00 0.78; B -0.80 -1.84 -2.86"}, "host_atoms_displaced_over_1_Å_at_the_start": {"B": 5}, "rise_in_the_cell's_pressure_on_insertion_GPa": 2.41, "estimated_change_at_a_relaxed_volume_eV": {"solution_energy": -0.18, "barrier": 0.05}, "at_the_top": {"neighbours": {"B": {"count": 5, "shortest_Å": 2.18, "mean_Å": 2.33}, "Ta": {"count": 7, "shortest_Å": 2.56, "mean_Å": 2.98}}, "charge_e": -0.39, "volume_Å³": 17.8, "moment_μB": 0.0, "atoms_near": "B 1.00 -1.84 0.59; B -2.19 0.31 -0.20; B -1.76 -0.06 1.42; B -0.04 -1.55 1.91; B -0.06 0.73 -2.43; Ta 1.43 0.12 2.12; Ta -1.39 -1.12 -1.97; Ta 1.89 -0.79 -1.80; Ta -1.34 2.22 -1.18; B 1.23 1.71 -1.94; B 0.60 -2.62 -1.04; Ta -1.02 2.14 1.89; B -1.75 -1.55 2.33; Ta -1.02 -3.15 0.64"}, "moving_most_across_the_top": "the guest", "at_the_end": {"neighbours": {"B": {"count": 6, "shortest_Å": 2.13, "mean_Å": 2.38}, "Ta": {"count": 7, "shortest_Å": 2.55, "mean_Å": 2.95}}, "charge_e": -0.38, "volume_Å³": 18.0, "moment_μB": 0.0}, "jump_Å": 2.23, "neighbours_left_behind": 7, "other_atoms_that_moved_over_1_Å": ["B 2.7", "B 1.4", "B 1.1", "B 1.1"], "band": [[0.0, 0.0], [0.3, 0.44], [0.5, 0.55], [0.5, 1.82], [0.6, 1.02], [0.7, 1.27], [0.6, 1.28], [0.6, 1.37], [1.3, 2.57], [1.9, 3.13], [2.2, 3.03]], "other_bands'_tops_eV": ["4.08", "4.30 (unfinished)", "4.63 (unfinished)", "5.41 (unfinished)"], "moved_with_spin": false, "rise_in_the_cell's_pressure_from_start_to_top_GPa": -0.53}, "notes_on_the_results": {"doubts": ["The host settled by 0.7 eV around this guest, so its cell is no longer quite the one that other guests met."]}}], "run_times": ["a search for paths on the learned potential PET-MAD-S 1.6 (121 atoms): 6,260 s on 16 vCPUs (AMD EPYC).", "r²SCAN relaxations and elastic bands in our DFT code, for a guest in a void, 29 runs (121 atoms): 31 to 142 s each on one H100.", "searches for saddles and their ends with a learned potential, and not DFT, 12 runs (121 atoms): 25 to 307 s each on one shared H100.", "searches for lower electronic states, and single points in r²SCAN, PBEsol and RPBE, in our DFT code, 9 runs (120 to 121 atoms): 26 to 90 s each on one H100.", "a search for paths on the learned potential PET-MAD-S 1.6, 6 runs (121 atoms): 1,055 to 2,665 s each on 4 vCPUs (AMD EPYC, Intel Xeon).", "r²SCAN relaxation of an element's crystal in our DFT code (2 atoms): 13 s on 8 vCPUs (AMD EPYC).", "PBEsol relaxation of an element's crystal in our DFT code (2 atoms): 9 s on 8 vCPUs (AMD EPYC).", "RPBE relaxation of an element's crystal in our DFT code (2 atoms): 10 s on 8 vCPUs (AMD EPYC).", "searches for lower electronic states, and single points in r²SCAN, PBEsol and RPBE, in our DFT code, 3 runs (120 atoms): 27 to 29 s each on one H200."]}